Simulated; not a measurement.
{"title": "Selective deposition: a molecule's loss from a full layer of Hthd [2,2,6,6-tetramethyl-3,5-heptanedione (enol)] on amorphous HfO₂ with 6.7 OH per nm², by heat", "notation": "A star marks what is bound to the surface. Where an atom or a bond is called the face's, it may be the layer's.", "scope": "Only a few sorts of loss were searched, and “the by-product” is whatever leaves the layer. The molecule's going back as it came isn't among them. A step that takes a proton of the face's was tried only for a molecule with one nearby. No other isomer of what leaves was searched.", "series": [{"series": "Selective deposition: a molecule's loss from a layer of Hthd [2,2,6,6-tetramethyl-3,5-heptanedione (enol)] on each surface, by heat", "what_changes": "the surface"}, {"series": "Selective deposition: a molecule's loss from a layer of each inhibitor on amorphous HfO₂ with 6.7 OH per nm², by heat", "what_changes": "the inhibitor"}], "method": {"slab": "The slab was cut from a glass that the learned potential PET-MAD-S 1.6 quenched from the melt, and that r²SCAN+rVV10 relaxed to zero stress. Its lower part is held, and carries three split water molecules. That potential placed the water, and annealed the slab, and r²SCAN+rVV10 then chose among several forms. It carries a layer of C₁₁H₁₉O₂ from Hthd, held by O–Hf bonds, in place of some of the face's OH (Hthd + OH* → C₁₁H₁₉O₂* + H₂O), with 2 in the cell, or 1.7 per nm². Learned potentials proposed that packing, and it's full by our own criterion. For each sort of loss up to three molecules were tried, from the half that the potential finds better held (or the nearest pairs, for a disulfide), and the easiest is given. A weaker one may go sooner, and the last ones later. For this record DFT relaxed all but the 49 held atoms of the slab's 165 (Hf₂₈C₂₂H₅₀O₆₅), in a periodic cell of 11.05 by 10.82 Å at 92° (1.19 nm²) that is 32.5 Å high.", "dft": "Plane-wave PAW DFT, with a cutoff of 540 eV (around which the plane waves fade out), the Γ point alone, Gaussian smearing of 0.01 eV and a dipole correction. Each gas is one molecule in a box, at the same cutoff. Structures were converged on r²SCAN+rVV10's own forces, to 0.03 eV/Å unless a doubt says otherwise, by our optimiser, in which a learned potential only chooses the next point. Each energy is then a single point with a search for lower electronic states, magnetic ones included. The values in HSE06-D3(BJ), optB88-vdW, rev-vdW-DF2 and ωB97M-V are such single points on r²SCAN+rVV10's structures, and not those methods' own minima or saddles.", "search_for_reactions": "The sorts of reaction were chosen by rule, from the molecule's groups and the face's sites. Each was searched with the potential PET-MAD (PET-MAD-S 1.6, learned from r²SCAN without spin), with D3(BJ) added, from many conformers at a few sites of each kind, by climbing from half-made bonds and by driving them. DFT followed the likeliest paths of the likeliest sorts, going by their tops and by how firmly their products are held. A product is its own path's, and a lower one may lie at another site. A saddle has a negative curvature in DFT, and was followed down on both sides. No barrier was searched for between the layer and a path's own start. A lower path, or another reaction altogether, may exist.", "warnings": "The optimiser's points go through the program's interface for dynamics, which can warn of a trajectory's energy whenever the search jumps to an unrelated structure. A real change of electronic state at a given structure shows against its single point, and is then listed as a doubt.", "states": "All of these are r²SCAN+rVV10's, unless a key names another method. An atom's number is its place in the cell, and a bonded neighbour is any atom within about 1.3 times the sum of the covalent radii, which at a saddle can be a mere contact. Energies count from the surface before the step, with any arriving gas far away. An imaginary wavenumber is from DFT's curvature along a direction that the optimiser's model gave, so its size is a lower limit. A slab's gap and edges are those of the whole thin slab at its k-points, surface states and underside included, so they aren't the material's own. Where a molecule has no bound empty level, its LUMO is a state of its box. The dipole is the whole cell's, and is positive where its positive end is on top. Lists of vibrations hold the other atoms still, and so can give a smaller imaginary one. Positions are those of the molecule and the atoms that hold it, with the vacuum along +z."}, "known_errors": ["This method's transition states missed our check against measurements: r²SCAN+rVV10 put 18 of 19, mostly of small molecules on silicon and metals, lower against the gas than experiments do, and was off by 0.38 eV on average (76% of their mean size, or 3.7 decades in a rate at 250 °C), and rev-vdW-DF2 by 0.30 eV (59%). A second check judged r²SCAN+rVV10's mean errors by pass marks that we fixed beforehand. Its measurements are mostly of small molecules, and its desorptions mostly of weakly bound ones, near 200 K. The 55 free-energy barriers to desorption from metals were 22% off, mostly too high, which passes, but is no better than guessing one value for all (rev-vdW-DF2 was 30% off, mostly too low, and misses). Without Au and Ag r²SCAN+rVV10's error is 32%, which would miss. The 31 on bare oxides and graphite were 18% off, which passes (rev-vdW-DF2 was 29% off, and misses). The 20 prefactors of desorption were 1.5 decades off, mostly too high, which only just passes, but is no better than guessing one value for all. The 16 free-energy barriers to a first reaction on metals were 26% off, mostly too low, which misses (rev-vdW-DF2 was 26% off, mostly too low, and misses). The 14 free-energy barriers to a layer's decomposition on metals were 51% off, mostly too high, which misses, and is no better than guessing one value for all (rev-vdW-DF2 was 50% off, and misses). The worst was four times too high, in a perfect layer that left its fragments no free site, and 3 more layers gave no value. The 10 chances that a precursor reacts at a collision were 4.2 decades off, too high in 8, which misses, and is no better than guessing one value for all (rev-vdW-DF2 was 4.0 decades off, too high in 8, and misses). About half of those references are our estimates from the dose that saturates a face, whereas the calculation is for its best site. The 12 chances that H₂ or CH₄ reacts at a collision with a metal were 1.6 decades off, too high in 12, which passes (rev-vdW-DF2 was 1.0 decades off, too high in 10, and passes). The 43 full layers' densities were 27% off, which misses. On metals the outcome was right for 42 of 43 molecules that react on heating, and 18 of 27 that leave whole, which misses. Another 5 of its slowest cases hadn't ended. No rate was checked for a precursor of Mo, Ru or Hf, on a native oxide, or for any precursor on a layer.", "Outside the rates, energies are electronic ones, extrapolated to no smearing, with no zero-point, thermal or entropy terms and no spin–orbit coupling. They hold for this slab and coverage, and the slab's size wasn't varied for this case.", "The layer is one small, perfect patch, and its neighbours' rearranging adds noise to every energy. A molecule beside a gap, a step or an earlier loss may go much sooner. One that has made further bonds to the face or to its neighbours, which this layer leaves out, may go much later.", "These are calculated steps on ideal slabs, and no forecast of whether or where a film grows, even where the methods agree. A rule that we built on such steps called 22 of 50 published cases of selective deposition rightly (44%), where always saying “no selectivity” gets 25."], "doubts": ["This is one patch of 1.2 nm² of one glass, whose sites differ from each other and from other patches'."], "reactions": [{"sort": "leaving with a proton of the face's", "equation": "C₁₁H₁₉O₂* + H* → Hthd", "reacting_bonds": {"where_the_path's_search_began": "with the proton of an OH bonded to two Hf, for the first molecule that was tried", "bonds_to_form": ["H100–O110"], "bonds_to_break": ["O70–H100"], "bonds_free_to_break_or_stay": ["O107–Hf55", "O110–Hf55"]}, "outcome": "One saddle was found on the path.", "values": [{"quantity": "energy of the highest saddle, from the surface before it", "eV": {"r²SCAN+rVV10": 1.27, "HSE06-D3(BJ)": 1.32, "optB88-vdW": 1.2, "rev-vdW-DF2": 1.21, "ωB97M-V": 1.3}, "agreement": "The slab's 5 methods with dispersion agree on the sign, and span 0.12 eV, or 9% of r²SCAN+rVV10's value."}, {"quantity": "reaction energy with all the products on the surface, from the surface before it", "eV": {"r²SCAN+rVV10": 1.04, "HSE06-D3(BJ)": 1.07, "optB88-vdW": 0.95, "rev-vdW-DF2": 0.98, "ωB97M-V": 1.03}, "agreement": "The slab's 5 methods with dispersion agree on the sign, and span 0.12 eV, or 12% of r²SCAN+rVV10's value."}, {"quantity": "reaction energy with the by-product in the gas, from the surface before it", "eV": {"r²SCAN+rVV10": 2.06, "HSE06-D3(BJ)": 1.99, "optB88-vdW": 2.26, "rev-vdW-DF2": 1.81, "ωB97M-V": 2.22}, "agreement": "The slab's 5 methods with dispersion agree on the sign, and span 0.45 eV, or 22% of r²SCAN+rVV10's value."}, {"quantity": "desorption energy of the by-product, which includes the surface's relaxation afterwards, with no barrier searched for", "eV": {"r²SCAN+rVV10": 1.02, "HSE06-D3(BJ)": 0.92, "optB88-vdW": 1.31, "rev-vdW-DF2": 0.83, "ωB97M-V": 1.19}, "agreement": "The slab's 5 methods with dispersion agree on the sign, and span 0.48 eV, or 47% of r²SCAN+rVV10's value."}], "states": [{"state": "the path's start", "is": "a minimum", "energy_eV": 0.32, "lengths_Å": {"H100–O110": 1.88, "O70–H100": 0.98, "O107–Hf55": 2.22, "O110–Hf55": 2.26}}, {"state": "the saddle", "is": "a saddle", "energy_eV": 1.27, "lengths_Å": {"H100–O110": 1.07, "O70–H100": 1.51, "O107–Hf55": 2.29, "O110–Hf55": 2.5}, "angles_deg": {"O70–H100–O110": 133, "Hf55–O110–H100": 75}, "imaginary_wavenumber_per_cm": 616, "bonded_neighbours_Å": {"Hf55": "O81 1.94, O70 1.99, O72 2.11, O94 2.15, O107 2.29, O97 2.37, O110 2.50", "O70": "Hf55 1.99, Hf71 2.04", "H100": "O110 1.07", "O107": "C106 1.25, Hf55 2.29", "O110": "H100 1.07, C109 1.32, Hf55 2.50"}, "bader_charges_e": {"Hf55": 2.71, "O70": -1.3, "H100": 0.67, "O107": -1.25, "O110": -1.26}, "gap_eV": {"r²SCAN+rVV10": 1.94, "HSE06-D3(BJ)": 2.97}, "dipole_e_Å": 1.54}, {"state": "the path's end", "is": "a minimum", "energy_eV": 1.04, "lengths_Å": {"H100–O110": 1.01, "O70–H100": 2.41, "O107–Hf55": 2.27, "O110–Hf55": 2.76}, "bonded_neighbours_Å": {"Hf55": "O70 1.91, O81 1.95, O72 2.12, O94 2.16, O107 2.27, O97 2.41", "O70": "Hf55 1.91, Hf71 1.97", "H100": "O110 1.01", "O107": "C106 1.25, Hf55 2.27", "O110": "H100 1.01, C109 1.32"}, "bader_charges_e": {"Hf55": 2.71, "O70": -1.27, "H100": 0.67, "O107": -1.25, "O110": -1.24}, "gap_eV": {"r²SCAN+rVV10": 1.82, "HSE06-D3(BJ)": 2.84}, "dipole_e_Å": 1.65}, {"state": "the surface after the step", "is": "a minimum", "bonded_neighbours_Å": {"Hf55": "O70 1.94, O81 1.98, O72 2.18, O94 2.24, O51 2.24, O97 2.26, O44 2.49", "O70": "Hf55 1.94, Hf71 1.95"}, "bader_charges_e": {"Hf55": 2.69, "O70": -1.3}, "gap_eV": {"r²SCAN+rVV10": 3.42, "HSE06-D3(BJ)": 4.43}, "band_edges_from_the_vacuum_eV": {"r²SCAN+rVV10": {"highest_filled": -5.29, "lowest_empty": -1.87}, "HSE06-D3(BJ)": {"highest_filled": -5.9, "lowest_empty": -1.47}}, "dipole_e_Å": 0.74, "other_bonds_since_the_reactants": "Hf24–O81, O44–Hf55 and O51–Hf55 formed, and Hf74–O97 parted"}, {"state": "the leaving gas", "is": "a molecule of C₁₁H₂₀O₂", "lengths_Å": {"H100–O110": 1.04}, "bonded_neighbours_Å": {"H100": "O110 1.04", "O107": "C106 1.26", "O110": "H100 1.04, C109 1.31"}, "bader_charges_e": {"H100": 0.65, "O107": -1.2, "O110": -1.2}, "homo_lumo_gap_eV": {"r²SCAN+rVV10": 3.98, "HSE06-D3(BJ)": 4.86}}], "vibrations_at_its_top": {"method": "r²SCAN+rVV10, harmonic, with imaginary wavenumbers written as negative", "moving_atoms": "C11H21O3", "zero_point_energy_less_the_reactants_eV": -0.08, "wavenumbers_per_cm": [3687, 3253, 3143, 3110, 3106, 3101, 3100, 3097, 3095, 3093, 3092, 3091, 3090, 3089, 3025, 3022, 3021, 3015, 3014, 3011, 2281, 1620, 1547, 1516, 1514, 1499, 1498, 1492, 1489, 1484, 1481, 1478, 1472, 1467, 1467, 1422, 1417, 1409, 1384, 1380, 1375, 1366, 1310, 1267, 1242, 1235, 1214, 1210, 1186, 1160, 1051, 1043, 1041, 1033, 1028, 978, 964, 962, 949, 948, 944, 939, 883, 831, 810, 769, 756, 722, 709, 681, 632, 610, 596, 561, 486, 460, 418, 399, 384, 383, 366, 364, 346, 327, 312, 298, 282, 277, 270, 256, 253, 250, 213, 181, 163, 148, 113, 96, 94, 85, 65, 57, 55, 39, -601]}, "positions_Å": {"the saddle": "Hf55 4.22 5.07 16.92; O70 5.73 6.26 16.42; Hf71 7.44 6.65 15.38; O72 5.48 3.39 17.01; O81 3.29 5.26 15.23; O94 2.76 6.61 17.30; O97 2.96 3.06 16.91; H100 5.68 6.81 17.82; C102 3.98 3.62 22.12; C103 2.80 4.06 21.24; C104 1.77 4.80 22.10; C105 2.15 2.83 20.62; C106 3.40 4.95 20.15; O107 3.58 4.43 19.03; C108 3.75 6.29 20.47; C109 4.60 7.06 19.70; O110 5.25 6.45 18.73; C111 4.78 8.54 19.93; C112 4.18 9.00 21.25; C113 4.03 9.23 18.78; C114 6.26 8.93 19.87; H115 4.73 3.08 21.53; H116 3.62 2.95 22.91; H117 4.47 4.47 22.60; H118 2.22 5.59 22.70; H119 1.30 4.10 22.79; H120 0.98 5.24 21.49; H121 2.88 2.25 20.05; H122 1.33 3.11 19.95; H123 1.74 2.18 21.40; H124 3.35 6.72 21.37; H125 4.66 8.52 22.11; H126 4.35 10.08 21.35; H127 3.11 8.83 21.30; H128 4.17 10.31 18.86; H129 4.38 8.92 17.80; H130 2.95 9.05 18.82; H131 6.34 10.02 19.99; H132 6.70 8.68 18.91; H133 6.84 8.46 20.66", "the surface after the step": "O44 5.72 4.26 13.88; O51 3.88 2.84 14.91; Hf55 4.50 4.69 16.01; O70 5.96 5.94 16.31; Hf71 7.51 6.66 15.38; O72 5.37 3.10 17.22; O81 3.23 5.29 14.62; O94 3.28 6.30 16.98; O97 2.78 3.60 16.97"}}], "rates": {"about": "Rates are by transition-state theory, from each named method's energies on r²SCAN+rVV10's structures, with a value for each temperature. The spread is the range of the methods' logarithms. rev-vdW-DF2 and optB88-vdW are close kin, so their agreement shows little. Gases are ideal, with their translation, rigid rotation, symmetry number and spin. Calculated vibrations are r²SCAN+rVV10's harmonic ones, of the whole molecule and of the surface's light atoms that it engages. A small imaginary one counts as real, and any under 50 cm⁻¹ is raised to that. Every site is taken to cover 0.2 nm², to match the calculated one, to ignore its neighbours and to trap each molecule that strikes it while it's empty. Desorption follows from that by detailed balance. “At once” marks a constant over kT/h, about 10¹³ s⁻¹, where this theory fails and no spread is given. A reaction's rate is how fast an unreacted site is converted for good, if that were its only reaction. A layer's group that leaves as a molecule counts as lost only once it's in the gas. Tunnelling, other conformers and a weakly bound molecule's free gliding are left out, so the spread isn't the whole error. These are single steps on an ideal face, and not rates of growth.", "celsius": [150, 250, 350, 450], "reactions": [{"equation": "C₁₁H₁₉O₂* + H* → Hthd", "vibrations": "calculated", "over_its_transition_state": {"log10_prefactor_per_second_at_250_C": 12.9, "arrhenius_activation_energy_eV_at_250_C": {"r²SCAN+rVV10": 1.22, "rev-vdW-DF2": 1.16, "optB88-vdW": 1.15, "HSE06-D3(BJ)": 1.27, "ωB97M-V": 1.24}, "log10_rate_constant_per_second": {"r²SCAN+rVV10": [-1.5, 1.2, 3.1, 4.5], "rev-vdW-DF2": [-0.8, 1.8, 3.6, 4.9], "optB88-vdW": [-0.7, 1.9, 3.7, 5.0], "HSE06-D3(BJ)": [-2.2, 0.7, 2.7, 4.1], "ωB97M-V": [-1.9, 1.0, 2.9, 4.3], "spread": [1.5, 1.2, 1.0, 0.9]}}, "log10_reverse_rate_constant_per_second": {"r²SCAN+rVV10": [10.5, 10.9, 11.1, 11.3], "rev-vdW-DF2": [10.4, 10.8, 11.1, 11.3], "optB88-vdW": [10.3, 10.7, 11.0, 11.2], "HSE06-D3(BJ)": [10.2, 10.7, 11.0, 11.2], "ωB97M-V": [10.0, 10.5, 10.8, 11.1], "spread": [0.5, 0.4, 0.3, 0.2]}, "desorption_of_its_by_product": {"log10_prefactor_per_second_at_250_C": 18.6, "arrhenius_activation_energy_eV_at_250_C": {"r²SCAN+rVV10": 0.9, "rev-vdW-DF2": 0.71, "optB88-vdW": 1.19, "HSE06-D3(BJ)": 0.8, "ωB97M-V": 1.07}, "log10_rate_constant_per_second": {"r²SCAN+rVV10": [7.8, 9.9, 11.2, 12.2], "rev-vdW-DF2": [10.1, 11.7, 12.8, "at once"], "optB88-vdW": [4.3, 7.1, 8.9, 10.2], "HSE06-D3(BJ)": [9.0, 10.9, 12.1, 12.9], "ωB97M-V": [5.8, 8.3, 9.9, 11.1], "spread": [5.8, 4.6, 3.9, null]}}, "log10_rate_per_site_per_second": {"r²SCAN+rVV10": [-4.2, 0.2, 2.9, 4.4], "rev-vdW-DF2": [-1.4, 1.8, 3.6, 4.9], "optB88-vdW": [-6.6, -1.7, 1.6, 3.9], "HSE06-D3(BJ)": [-3.4, 0.5, 2.6, 4.1], "ωB97M-V": [-6.1, -1.3, 1.9, 4.0], "spread": [5.2, 3.5, 2.0, 1.0]}}]}, "run_times": ["r²SCAN+rVV10 relaxation, with the learned potential PET-MAD choosing the steps, 2 runs (132 to 165 atoms): 124 to 159 s each on 16 vCPUs (AMD EPYC, Intel Xeon).", "r²SCAN+rVV10 single point, with a search for lower electronic states, 6 runs (132 to 165 atoms): 139 to 487 s each on 16 vCPUs (AMD EPYC, Intel Xeon).", "search for the step's paths with the learned potential PET-MAD and D3(BJ) (165 atoms): 3,004 s on 32 vCPUs (AMD EPYC).", "r²SCAN+rVV10 search for saddles and their ends in the DFT code, with the learned potential PET-MAD choosing the steps (165 atoms): 893 s on 16 vCPUs (AMD EPYC).", "r²SCAN+rVV10 relaxation of a molecule in the DFT code, with the learned potential PET-MAD choosing the steps (33 atoms): 38 s on 16 vCPUs (AMD EPYC).", "r²SCAN+rVV10 single point of a molecule in the DFT code, with a search for lower electronic states (33 atoms): 37 s on 16 vCPUs (AMD EPYC).", "rev-vdW-DF2 single point of a molecule in the DFT code, with a search for lower electronic states (33 atoms): 29 s on 16 vCPUs (AMD EPYC).", "optB88-vdW single point of a molecule in the DFT code, with a search for lower electronic states (33 atoms): 24 s on 16 vCPUs (AMD EPYC).", "HSE06-D3(BJ) single point of a molecule in the DFT code, with a search for lower electronic states (33 atoms): 49 s on 16 vCPUs (AMD EPYC).", "ωB97M-V single point of a molecule in the DFT code, with a search for lower electronic states (33 atoms): 113 s on 16 vCPUs (AMD EPYC).", "rev-vdW-DF2 single point, with a search for lower electronic states (165 atoms): 83 s on 16 vCPUs (AMD EPYC).", "optB88-vdW single point, with a search for lower electronic states (165 atoms): 190 s on 16 vCPUs (Intel Xeon).", "HSE06-D3(BJ) single point, with a search for lower electronic states (165 atoms): 741 s on 16 vCPUs (AMD EPYC).", "ωB97M-V single point, with a search for lower electronic states (165 atoms): 5,777 s on 16 vCPUs (Intel Xeon).", "rev-vdW-DF2 single points on 3 structures in the DFT code, with a search for lower electronic states (165 atoms): 192 s on 16 vCPUs (AMD EPYC).", "optB88-vdW single points on 3 structures in the DFT code, with a search for lower electronic states (165 atoms): 185 s on 16 vCPUs (AMD EPYC).", "HSE06-D3(BJ) single points on 3 structures in the DFT code, with a search for lower electronic states (165 atoms): 4,387 s on 16 vCPUs (Intel Xeon).", "ωB97M-V single points on 3 structures in the DFT code, with a search for lower electronic states (165 atoms): 6,559 s on 16 vCPUs (Intel Xeon).", "r²SCAN+rVV10 force constants by finite differences in the DFT code, 17 runs (33 to 165 atoms): 101 to 3,489 s each on 16 vCPUs (AMD EPYC, Intel Xeon)."]}